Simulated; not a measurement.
{"formula": "C10H11AuIN3", "space_group": "P-1", "property": "electric field gradients and quadrupole couplings", "method": {"name": "r²SCAN+rVV10", "program": "dft", "known_error": "These runs use's own PAW data, which differ from the ground state's."}, "notes": ["The gradients are for atoms at rest. Vzz is the tensor's principal value of largest size. A coupling is the size of eQVzz/h, for the isotope's tabulated quadrupole moment Q (Stone, IAEA, INDC(NDS)-0833, 2021). A site's number counts its element's sites in the structure's order.", "Spin–orbit coupling is left out, which can move the gradients at and beside Au and I. In our tests it moved some heavy elements' by next to nothing, and Bi's in Bi₂Se₃ by over half.", "Our tests had no ²H, and no ¹⁴N in a molecule. Where water or a CH₃, NH₃ or NH₄ group turns, a measured coupling is an average, and can be far smaller.", "The remaining notes are on the crystal's structure and ground state.", "In our tests on compounds of Rh, Ir, Pd, Pt or Au with oxygen or a halogen, the gap in r²SCAN+rVV10 was typically 30 to 50% narrower than HSE06's, which may itself be too wide.", "With spin–orbit coupling a gap in r²SCAN+rVV10 is usually too narrow, so it needn't be nearer the real one than the gap without."], "values": {"sites": {"Au1": {"Vzz_1e21_V_per_m2": -88.8, "asymmetry": 0.24, "Vzz_axis": "towards a neighbouring C", "isotope": "197Au", "quadrupole_coupling_size_MHz": 1175, "highest_NQR_line_MHz": 593}, "Au2": {"Vzz_1e21_V_per_m2": -35.4, "asymmetry": 0.41, "Vzz_axis": "towards a neighbouring I", "isotope": "197Au", "quadrupole_coupling_size_MHz": 469, "highest_NQR_line_MHz": 241}, "C1": {"Vzz_1e21_V_per_m2": 3.34, "asymmetry": 0.06}, "C2": {"Vzz_1e21_V_per_m2": 3.39, "asymmetry": 0.08}, "C3": {"Vzz_1e21_V_per_m2": 3.75, "asymmetry": 0.11}, "C4": {"Vzz_1e21_V_per_m2": -3.86, "asymmetry": 0.53}, "C5": {"Vzz_1e21_V_per_m2": 2.55, "asymmetry": 0.63}, "C6": {"Vzz_1e21_V_per_m2": 3.18, "asymmetry": 0.19}, "C7": {"Vzz_1e21_V_per_m2": 3.19, "asymmetry": 0.17}, "C8": {"Vzz_1e21_V_per_m2": 3.82, "asymmetry": 0.27}, "C9": {"Vzz_1e21_V_per_m2": 2.98, "asymmetry": 0.28}, "C10": {"Vzz_1e21_V_per_m2": -2.59, "asymmetry": 0.26}, "N1": {"Vzz_1e21_V_per_m2": -5.87, "asymmetry": 0.78, "isotope": "14N", "quadrupole_coupling_size_MHz": 2.9, "highest_NQR_line_MHz": 2.74}, "N2": {"Vzz_1e21_V_per_m2": -4.57, "asymmetry": 0.09, "isotope": "14N", "quadrupole_coupling_size_MHz": 2.26, "highest_NQR_line_MHz": 1.75}, "N3": {"Vzz_1e21_V_per_m2": -8.99, "asymmetry": 0.7, "isotope": "14N", "quadrupole_coupling_size_MHz": 4.44, "highest_NQR_line_MHz": 4.11}, "H1": {"Vzz_1e21_V_per_m2": 2.64, "asymmetry": 0.09, "isotope": "2H", "quadrupole_coupling_size_MHz": 0.183, "highest_NQR_line_MHz": 0.141}, "H2": {"Vzz_1e21_V_per_m2": 2.66, "asymmetry": 0.1, "isotope": "2H", "quadrupole_coupling_size_MHz": 0.184, "highest_NQR_line_MHz": 0.143}, "H3": {"Vzz_1e21_V_per_m2": 2.73, "asymmetry": 0.06, "isotope": "2H", "quadrupole_coupling_size_MHz": 0.189, "highest_NQR_line_MHz": 0.144}, "H4": {"Vzz_1e21_V_per_m2": 2.56, "asymmetry": 0.07, "isotope": "2H", "quadrupole_coupling_size_MHz": 0.177, "highest_NQR_line_MHz": 0.136}, "H5": {"Vzz_1e21_V_per_m2": 2.65, "asymmetry": 0.08, "isotope": "2H", "quadrupole_coupling_size_MHz": 0.183, "highest_NQR_line_MHz": 0.141}, "H6": {"Vzz_1e21_V_per_m2": 2.73, "asymmetry": 0.09, "isotope": "2H", "quadrupole_coupling_size_MHz": 0.188, "highest_NQR_line_MHz": 0.146}, "H7": {"Vzz_1e21_V_per_m2": 2.79, "asymmetry": 0.07, "isotope": "2H", "quadrupole_coupling_size_MHz": 0.193, "highest_NQR_line_MHz": 0.148}, "H8": {"Vzz_1e21_V_per_m2": 2.76, "asymmetry": 0.06, "isotope": "2H", "quadrupole_coupling_size_MHz": 0.191, "highest_NQR_line_MHz": 0.146}, "H9": {"Vzz_1e21_V_per_m2": 2.62, "asymmetry": 0.09, "isotope": "2H", "quadrupole_coupling_size_MHz": 0.181, "highest_NQR_line_MHz": 0.14}, "H10": {"Vzz_1e21_V_per_m2": 2.54, "asymmetry": 0.06, "isotope": "2H", "quadrupole_coupling_size_MHz": 0.175, "highest_NQR_line_MHz": 0.134}, "H11": {"Vzz_1e21_V_per_m2": 2.8, "asymmetry": 0.08, "isotope": "2H", "quadrupole_coupling_size_MHz": 0.193, "highest_NQR_line_MHz": 0.149}, "I": {"Vzz_1e21_V_per_m2": 52.5, "asymmetry": 0.1, "isotope": "127I", "quadrupole_coupling_size_MHz": 873, "highest_NQR_line_MHz": 261}}}, "structure": {"cell": {"a": 6.399, "b": 8.626, "c": 11.606, "alpha": 68.6, "beta": 86.08, "gamma": 73.08}, "sites": [["Au", "1a", 0, 0, 0], ["Au", "1d", 0.5, 0, 0], ["C", "2i", 0.0368, 0.28, 0.514], ["C", "2i", 0.0922, 0.1452, 0.361], ["C", "2i", 0.1024, 0.5811, 0.2149], ["C", "2i", 0.1231, 0.7595, 0.993], ["C", "2i", 0.1313, 0.7918, 0.6703], ["C", "2i", 0.1751, 0.1796, 0.4536], ["C", "2i", 0.1857, 0.6563, 0.5172], ["C", "2i", 0.2214, 0.8307, 0.7697], ["C", "2i", 0.2695, 0.6937, 0.6082], ["C", "2i", 0.2671, 0.5345, 0.9355], ["N", "2i", 0.1518, 0.6071, 0.0871], ["N", "2i", 0.1983, 0.7115, 0.8949], ["N", "2i", 0.2403, 0.466, 0.0538], ["H", "2i", -0.0221, 0.513, 0.2432], ["H", "2i", 0.0442, 0.7082, 0.2228], ["H", "2i", 0.1038, 0.3073, 0.5854], ["H", "2i", 0.1354, 0.961, 0.7678], ["H", "2i", 0.2, 0.0675, 0.3135], ["H", "2i", 0.2505, 0.505, 0.2728], ["H", "2i", 0.2943, 0.5785, 0.4702], ["H", "2i", 0.3484, 0.1283, 0.4794], ["H", "2i", 0.3362, 0.4602, 0.8773], ["H", "2i", 0.395, 0.8221, 0.7587], ["H", "2i", 0.4437, 0.6463, 0.6311], ["I", "2i", 0.4923, 0.1858, 0.7682]], "relaxed_in": "r²SCAN+rVV10", "starting_structure": "a measured one from the Crystallography Open Database"}, "ground_state": {"method": "r²SCAN+rVV10", "program": "dft", "energy_above_hull_meV_per_atom": 226, "magnetic_order": "none"}, "notes_on_the_results": {"notes": ["By Löwdin's projections in the DFT code, Au1's d orbitals hold 9.53 electrons, and dxy + dx²−y² − (dxz + dyz)/2 − dz² is +0.36, with z along the axis of Vzz; Au2's d orbitals hold 9.79 electrons, and dxy + dx²−y² − (dxz + dyz)/2 − dz² is +0.17, with z along the axis of Vzz. These counts move charge from anions to cations, so they compare only between sites with like neighbours, and to about 0.03 electron. A positive imbalance makes Vzz more positive, but uneven p orbitals, which aren't counted, often outweigh it.", "The gradient at Au1 and Au2 is less sure than the known error says. Those of linear gold(I) were 11 to 38% too small, and those of square-planar gold(III) up to 1.9 mm/s off, most of all where the measured one is near zero.", "The remaining notes are on the crystal's structure and ground state.", "Its volume ends 6% smaller than in the measured structure from which it began. The calculation leaves out thermal and zero-point expansion."]}, "run_times": {"this_property": ["r²SCAN+rVV10 single point with electric field gradients (52 atoms, 72 k-points): 63 s on 4 vCPUs (Intel Xeon).", "r²SCAN+rVV10 single point (52 atoms, 72 k-points): 38 s on 16 vCPUs (AMD EPYC).", "Together these used 14 vCPU-minutes."]}}